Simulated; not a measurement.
{"property": "binding of a point defect to a dislocation", "host": "SiC", "host_structure": "4H", "dislocation": "threading edge (a-type) dislocation", "burgers_vector": "1/3⟨11-20⟩, 3.08 Å long", "line": "[0001]", "glide_plane": "{1-100}", "form": "a bonding from a further search", "defect": "B in place of C", "series": ["Substitutes for C, and its vacancy, at the threading edge (a-type) dislocation in 4H-SiC, by defect", "B in place of C at the dislocations of 4H-SiC, by dislocation"], "definition": "The defect's energy in the perfect crystal less that at its best place found at the core, each over the same cell without it, so that a positive value means attraction. The defect is defined by the atoms added and removed, and may take any shape. The main value has the Fermi level at the middle of each method's own gap, and on each side the charge that HSE06 makes stable there, among those found. The cores' own bands keep their filling.", "cell": "A periodic cell of 480 atoms, 10.1 Å long along the line, has two straight dislocations of opposite sign. Each lies 14 Å from the nearest other, and the cell was strained to cancel its mean stress, except along the line. One dislocation takes the defect.", "method": "Plane-wave PAW DFT in our DFT code, at 0 K, with no vibrations or spin–orbit coupling. Every run has a cutoff of 330 eV (the middle of its fade, and below the program's default for many elements) and Gaussian smearing of 0.01 eV. r²SCAN relaxed the structures, at its own lattice. The values in HSE06 and a dielectric-dependent r²SCAN hybrid (15.1% exact exchange, which is 1/ε∞ in r²SCAN) are single points on those. Each supercell's energy follows our DFT code's search for lower electronic states, magnetic ones included. The reference is a perfect supercell of 480 atoms with the same length along the line. Forces are under 0.02 eV/Å, at the k-point (¼, ¼, ¼). Charged cells have Kumagai and Oba's correction, with r²SCAN's static permittivity (a mean of 10.0), and the two cells are aligned by the potential at the atoms farthest from the cores. A charge counts only where our own test finds its carriers bound to the defect, and not spread through the cell or along a core. A carrier that only a hybrid's own relaxation would trap is missed.", "search": "At the core the learned potential PET-MAD made 75 relaxations, from unlike sites and from random leaps. At each charge of the main search another learned potential relaxed 55 starts. DFT relaxed 23 structures: the lowest of those and some sites picked for their strain or bonding, and at other charges its own lowest and some with a bond opened. The perfect crystal was searched likewise, with 12 in DFT.", "known_errors": "This kind of calculation missed its small check against measurements. In Si, r²SCAN binds neutral O 44% and neutral B 90% more strongly than measured, and neutral Au 53% more weakly, though measurements average over sites. A weaker check of sites, mostly against images of nitride alloys, passed with 9 of 10: in eight cases in GaN, AlN and diamond (four from one experiment) r²SCAN puts the solute on the observed side of the core, as its size alone would, and in GaN it picks the dislocation that gathers more Al, but not the one that gathers more Mg. Binding energies in other hosts, and the charge levels, are unchecked. In 15 repeats, a cell with 1.8 times the atoms changed r²SCAN's binding by 0.025 eV (3%) on average, and by up to 0.08 eV (20%) for a charged dopant in GaAs. In 5, a longer line changed it by 0.016 eV (1%) on average. In 29 random cases, two searches from different seeds, one twice as wide and neither with exchanges of atoms, gave main values within 0.05 eV in 25. For a vacancy and an interstitial in SiC they differed by 0.6 and 0.7 eV (19 and 66%). In 6 cases the energy at some charge differed by over 0.1 eV, so the other charges and the levels are less sure. On 67 bindings in 14 semiconductors, r²SCAN in VASP differed by 0.024 eV (2%) on average, and at most by 0.18 eV (43%), for Cu in InP. That leaves out five in which VASP ended in another spin state, and those in which it gave no value. In 58 tests of r²SCAN, PBEsol and RPBE on small cells, these settings gave forces within 0.5% of those at 600 eV with the default cores.", "doubts": ["Some of these results are doubtful; see the notes after them."], "charge": {"at_the_core": 1, "in_the_perfect_crystal": -1}, "binding_energy_eV": {"r²SCAN": 2.64, "HSE06": 2.99, "dielectric-dependent r²SCAN hybrid": 2.74}, "by_charge": {"+3": {"r²SCAN at the core": "changes the other dislocation's bonds, probably by passing carriers to it", "r²SCAN in the perfect crystal": "leaves holes in a band"}, "+2": {"r²SCAN at the core": "not calculated", "r²SCAN in the perfect crystal": "leaves holes in a band"}, "+1": {"r²SCAN at the core": "1 C at 1.62 Å, 0.0 μB", "r²SCAN in the perfect crystal": "4 Si at 1.92–2.01 Å, 0.0 μB, and metastable, as freeing carriers to a band gains 0.06 eV"}, "0": {"r²SCAN at the core": "1 C at 1.56 Å, 1.0 μB", "r²SCAN in the perfect crystal": "4 Si at 1.92–1.97 Å, 1.0 μB", "binding_eV": {"r²SCAN": 3.7, "HSE06": 3.97}}, "−1": {"r²SCAN at the core": "1 C at 1.56 Å, 0.0 μB", "r²SCAN in the perfect crystal": "4 Si at 1.91 Å, 0.0 μB", "binding_eV": {"r²SCAN": 2.49, "HSE06": 2.67}}}, "charge_levels": {"about": "Transitions between the charges that count, in eV above the perfect crystal's valence edge, so with no shallow, hydrogen-like ones. HSE06 has only the charges that r²SCAN makes stable in or near its gap, at the core or in the crystal. The core's are given only within the window in which the clean core stays neutral, as judged by the clean array's bands and by opening or forming a bond to trap two carriers, with like trials of one. Here it's narrowed by a deeper trap, which separate runs found by relaxing a guest's charged form without the guest.", "r²SCAN": {"crystal's_gap": 2.61, "in_the_perfect_crystal": {"0/−1": 0.35}, "window": [0.69, 1.22], "at_the_core": "none found", "binding_eV_with_the_Fermi_level_at_the_window's_ends": [3.87, 2.83]}, "HSE06": {"crystal's_gap": 3.14, "in_the_perfect_crystal": {"0/−1": 0.58}, "window": [0.97, 1.71], "at_the_core": {"+1/0": 1.58}, "binding_eV_with_the_Fermi_level_at_the_window's_ends": [4.2, 2.84]}}, "structures_in_r²SCAN": {"about": "Of the main states. Atoms are given in Å from the guest, with z along the line, and at the core y normal to {1-100}. The crystal's nearest neighbours are 1.89 Å apart. A Löwdin charge depends on its basis, and suits only a comparison of the two places.", "clean_core": {"period_ang": 10.08, "in_10.08_ang_of_line": {"rings_of_3_4_5_or_7_atoms": {"4": 1, "5": 2, "7": 2}, "atoms_without_their_four_usual_neighbours": {"C bonded to 1 C and 3 Si": 2, "C bonded to 3 Si": 3, "Si bonded to 3 C": 3, "Si bonded to 3 C and 1 Si": 2}}, "shortest_and_longest_bonds_ang": {"Si–C": [1.74, 2.07], "Si–Si": [2.21, 2.21], "C–C": [1.63, 1.63]}, "least_and_greatest_bond_angle_deg": [81, 135]}, "at_the_core": {"ang_from_the_core's_middle": 0.2, "side": "level with its middle", "clean_site's_Voronoi_volume_percent_over_the_crystal's": 17.8, "clean_site's_neighbours": {"Si": 3}, "electron's_potential_energy_at_the_clean_site_over_the_far_atoms'_eV": 0.91, "ang_off_its_site": 1.91, "host_atoms_that_moved_over_0.3_bonds": 0, "Lowdin_charge_e": -0.4, "moment_added_to_the_cell_muB": 0.0, "charge_correction_eV": 0.08, "atoms": ["B 0.00 0.00 0.00", "C 1.13 -1.06 0.46", "Si -1.79 0.01 1.07", "Si 0.40 1.72 -1.11", "Si 1.25 -1.15 -1.36", "C -1.78 -0.06 -1.96", "C -2.27 1.73 0.54", "Si 2.79 -0.21 1.14", "Si -0.87 2.74 1.19", "Si 0.70 -2.83 1.17", "Si -2.31 1.65 -1.35", "C -3.13 -1.16 0.54"]}, "in_the_perfect_crystal": {"nearest_atoms": "4 Si at 1.91 Å", "ang_off_its_site": 0.0, "host_atoms_that_moved_over_0.3_bonds": 0, "Lowdin_charge_e": -1.15, "moment_added_to_the_cell_muB": 0.0, "charge_correction_eV": 0.09, "atoms": ["B 0.00 0.00 0.00", "Si 0.00 1.80 0.63", "Si 1.56 -0.90 0.63", "Si -1.56 -0.90 0.63", "Si 0.00 0.00 -1.91", "C 3.11 0.00 0.00", "C 0.00 -1.79 -2.54", "C 1.55 0.90 -2.54", "C -1.55 0.90 -2.54", "C 1.55 2.70 0.00", "C -1.55 2.70 0.00", "C -3.11 0.00 0.00", "C 1.56 -2.70 0.00", "C -1.56 -2.70 0.00", "C 0.00 1.80 2.54", "C 1.56 -0.90 2.54", "C -1.56 -0.90 2.54", "Si 0.00 0.00 3.12"]}}, "notes_on_the_results": {"doubts": ["With the guest replaced by C again, the dislocation relaxed up to 1.02 eV below the clean cell in r²SCAN. In every method such a fall is taken off the binding of each state whose core has changed in that way, which the main one's hasn't. A state that is only about halfway there is unsure by the whole fall, and a level includes any difference between its two charges' falls.", "In r²SCAN the clean cell would itself take up charge at that Fermi level, so the neutral line isn't the true reference there.", "The cell's two cores are bonded differently, and the defect's has more dangling bonds than the other, so a better rebuilt core would probably bind less."]}, "run_times": ["r²SCAN relaxation of the host alone in the dipole's cell, with a search for lower electronic states, in our DFT code (480 atoms): 604 s on 16 vCPUs (AMD EPYC).", "a search of a defect's sites and shapes, with the learned potential PET-MAD, 2 runs (480 atoms): 268 to 280 s each on 16 vCPUs (AMD EPYC).", "r²SCAN relaxation of the defect in the dipole's cell, with a search for lower electronic states, in our DFT code, 23 runs (480 atoms): 17 to 68 s each on one H100.", "relaxations with a learned potential, and not DFT, 9 runs (480 atoms): 5 to 19 s each on one shared H100.", "r²SCAN relaxation of the host after the guest has left, in the dipole's cell, with a search for lower electronic states, in our DFT code, 4 runs (480 atoms): 220 to 831 s each on 16 vCPUs (AMD EPYC, Intel Xeon).", "r²SCAN relaxation of the host after the guest has left, in the dipole's cell, with a search for lower electronic states, in our DFT code, 6 runs (480 atoms): 21 to 26 s each on one H100.", "HSE06 single point of the defect in the dipole's cell, with a search for lower electronic states, in our DFT code, 3 runs (480 atoms): 24 to 35 s each on one H100.", "HSE06 single point of the host alone in the dipole's cell, with a search for lower electronic states, in our DFT code (480 atoms): 24 s on one H200.", "r²SCAN relaxation of carriers that the clean core traps, in the dipole's cell, with a search for lower electronic states, in our DFT code, 13 runs (480 atoms): 650 to 3,974 s each on 16 vCPUs (AMD EPYC, Intel Xeon).", "HSE06 single point of carriers that the clean core traps, in the dipole's cell, with a search for lower electronic states, in our DFT code, 2 runs (480 atoms): 26 to 27 s each on one H200.", "HSE06 single point of carriers that the clean core traps, in the dipole's cell, with a search for lower electronic states, in our DFT code, 4 runs (480 atoms): 965 to 1,802 s each on 16 vCPUs (AMD EPYC, AMD EPYC 9755, Intel Xeon).", "dielectric-dependent r²SCAN hybrid single point of the defect in the dipole's cell, with a search for lower electronic states, in our DFT code (480 atoms): 43 s on one H100.", "dielectric-dependent r²SCAN hybrid single point of the host alone in the dipole's cell, with a search for lower electronic states, in our DFT code (480 atoms): 31 s on one H200.", "r²SCAN relaxation of the host alone in the perfect supercell, with a search for lower electronic states, in our DFT code (480 atoms): 204 s on 16 vCPUs (AMD EPYC).", "r²SCAN relaxation of the defect in the perfect supercell, with a search for lower electronic states, in our DFT code, 12 runs (480 atoms): 20 to 58 s each on one H100.", "HSE06 single point of the defect in the perfect supercell, with a search for lower electronic states, in our DFT code, 3 runs (480 atoms): 27 to 74 s each on one H100.", "HSE06 single point of the host alone in the perfect supercell, with a search for lower electronic states, in our DFT code (480 atoms): 27 s on one H100.", "dielectric-dependent r²SCAN hybrid single point of the defect in the perfect supercell, with a search for lower electronic states, in our DFT code (480 atoms): 36 s on one H100.", "dielectric-dependent r²SCAN hybrid single point of the host alone in the perfect supercell, with a search for lower electronic states, in our DFT code (480 atoms): 33 s on one H100."]}